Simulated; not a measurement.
{"material": "amorphous SiO₂/largely crystalline HfO₂ with an oxide layer of 50% Y and 50% Zr", "family": "dipole layers between amorphous silica and largely crystalline hafnia", "design": {"dopant": "Y", "codopant": "Zr", "share": 50}, "added_cations_1e14_per_cm2": {"Y": 3.63, "Zr": 3.63}, "method": "Learned potentials made this structure. NEP89 quenched the two films, and PET-MAD relaxed them, and then, with every mass set to 25 u, melted the middle of the stack at 5000 K, held it at 3200 K for 4.5 ps, cooled it to 1400 K in 9 ps and then to 100 K, and relaxed it. r²SCAN at 500 eV (PAW, Γ point, dipole correction) then relaxed it for up to 12 steps, towards 0.12 eV/Å. Atoms tagged 0 stayed where the potentials put them, and those tagged 2 moved as one body. The undoped stacks' and crystalline oxides' values were calculated beforehand in the DFT code, with the same PAW files. A threshold shift is the vacuum step of a blank, which is the same stack with a layer of HfO₂, less this stack's.", "check_against_measurements": "This method missed its check: for six elements, differences between mean shifts were 0.32 V off, where 0.25 was allowed and predicting no change gives 0.44. That supports a large change's direction, and not its size. The other quantities are unchecked. Measured with Y alone, in other stacks: −0.14 V for 0.1 nm of its oxide, and −0.22 V for 0.7 nm (Zheng et al., IEEE Transactions on Electron Devices, 2022). No measured shift was compared for Zr.", "limits": "There is no silicon channel, gate metal or fixed charge, and the layer was put at the interface by hand. The potentials have no explicit long-range electrostatics. PET-MAD's energies favour large dipoles more than r²SCAN's do, so it probably exaggerates differences between layers. The slab's free faces can set its gap. The melt's height is fixed by an assumed volume for each oxide, which the added thickness mostly repeats.", "note": "This is one small glass. Its step scatters from glass to glass by 0.6 to 1.2 V, depending on the layer, so only the mean of many is a prediction. A state's shares are as the DFT code divides it among the atoms, and another division would give other shares.", "zero_of_the_shifts": "The blank only adds HfO₂ to HfO₂, which should shift nothing, yet its vacuum step lies 0.26 ± 0.05 V from that of the stack with no layer, for an unknown cause. So the zero of these shifts is unsure by about that much, and those from the blank were mostly more negative than the measured ones.", "threshold_shift_of_all_cells_V": {"mean": -0.286, "standard_error": 0.068, "cells": 128, "mean_from_the_stack_with_no_layer": -0.021}, "r2SCAN": {"vacuum_step_hafnia_less_silica_eV": -1.446, "slab_gap_eV": 4.124, "highest_filled_state_shares": {"Si": 0.02, "O": 0.94, "Hf": 0.01, "Y": 0.02, "Zr": 0.01}, "lowest_empty_state_shares": {"Si": 0.0, "O": 0.39, "Hf": 0.53, "Y": 0.01, "Zr": 0.07}, "threshold_shift_V": -0.575, "largest_force_left_eV_per_angstrom": 0.069, "dopants": {"Y": {"effective_coordination_number": 5.33, "oxygen_bond_angstrom": 2.268, "share_of_its_oxygens_on_Si": 0.48, "share_of_its_oxygens_on_Hf": 0.52}, "Zr": {"effective_coordination_number": 5.74, "oxygen_bond_angstrom": 2.112, "share_of_its_oxygens_on_Si": 0.2, "share_of_its_oxygens_on_Hf": 0.7}}, "Si_O_Si_bridges": 43, "oxygens_on_one_Si": 10, "O_O_bonds": 0}, "structure_from_the_learned_potentials": {"cell_angstrom": [10.5, 10.5, 29.0], "elements": "Si O O Si O O Si O O O O O O O O O O O Si Si O Si O O O O Si Si O O Si O O Si Si O Si O Si Si O O O O Si Si O O O O O O O Si Si O O O Si Si Si O O Si O O O Si O O O Si O Hf Hf O Hf O O O Hf O O Hf O O O O O O Hf Hf Hf O O O O Hf O Hf Hf O O Hf Hf O O Hf O Hf Hf O Hf O Hf O Hf O O O O O Hf O O Hf O O O Hf O O O O O O O O O O O Hf O Hf O O Y O O Y O Zr Y O O O O O O Zr O Zr O Zr Y O", "tags": "1101100101110010011011110110010001000101000001111001001000110110100010101112221221122122211212112222111212211222211211112211221211212112212211121111111111111111111111", "positions_angstrom": [[6.615, 0.508, 11.193], [3.612, 6.64, 9.977], [6.627, 9.704, 5.492], [1.642, 4.861, 12.263], [8.372, 6.322, 12.072], [6.718, 4.893, 7.686], [4.509, 2.993, 8.399], [5.879, 2.978, 9.269], [7.6, 8.615, 7.783], [1.818, 3.945, 13.598], [5.756, 5.806, 11.391], [8.116, 1.056, 11.687], [5.556, 5.339, 5.348], [1.045, 4.351, 6.009], [3.702, 9.989, 10.024], [8.348, 3.036, 8.349], [1.243, 9.675, 5.623], [7.711, 4.873, 10.064], [9.881, 7.114, 12.001], [0.204, 8.68, 6.399], [4.485, 7.648, 12.582], [9.193, 2.222, 12.164], [2.731, 0.12, 12.388], [10.341, 7.374, 10.431], [4.457, 6.346, 7.468], [10.043, 2.543, 10.799], [4.257, 6.455, 11.472], [7.862, 9.688, 6.568], [9.864, 2.401, 6.312], [0.491, 6.002, 12.602], [4.021, 10.445, 8.508], [7.293, 3.114, 5.9], [2.915, 6.08, 5.375], [0.947, 2.83, 10.014], [3.371, 5.82, 8.531], [4.822, 3.277, 6.819], [7.117, 3.914, 8.929], [6.661, 10.268, 9.727], [1.555, 5.878, 6.265], [7.256, 6.185, 10.87], [3.652, 4.265, 8.948], [3.831, 10.454, 5.388], [1.917, 5.953, 7.846], [3.85, 1.557, 8.598], [6.113, 4.17, 6.347], [2.37, 0.091, 10.846], [7.16, 7.585, 10.082], [9.667, 8.403, 12.904], [5.456, 1.558, 11.436], [1.891, 1.73, 6.241], [5.171, 9.845, 7.527], [1.917, 1.586, 10.328], [8.015, 0.734, 7.057], [0.844, 2.901, 6.745], [5.238, 7.423, 14.047], [9.223, 9.119, 5.89], [2.683, 10.059, 7.673], [0.941, 3.118, 8.359], [0.016, 8.822, 9.628], [7.582, 8.978, 9.362], [2.395, 0.167, 6.186], [3.215, 5.461, 12.298], [6.417, 9.851, 12.305], [8.362, 2.306, 6.878], [1.138, 9.615, 10.434], [4.749, 7.971, 5.469], [0.517, 7.113, 6.007], [4.431, 6.442, 5.854], [9.048, 9.473, 9.833], [0.293, 8.938, 8.006], [1.459, 4.189, 10.808], [5.069, 9.499, 5.928], [10.01, 3.579, 15.545], [6.039, 1.794, 19.452], [8.672, 3.825, 17.316], [3.572, 9.063, 21.832], [4.689, 7.315, 22.121], [6.054, 0.312, 23.593], [2.105, 3.465, 19.272], [3.57, 5.568, 21.833], [4.687, 0.314, 22.118], [0.051, 7.24, 19.8], [6.573, 0.719, 17.199], [7.353, 9.057, 23.222], [3.572, 2.066, 21.831], [8.714, 5.815, 15.83], [8.822, 5.561, 21.833], [6.098, 2.058, 21.635], [8.497, 0.308, 23.644], [7.4, 7.619, 19.27], [8.778, 7.341, 17.552], [2.104, 9.062, 23.226], [0.874, 5.366, 19.487], [3.248, 3.816, 23.645], [5.09, 5.712, 17.934], [5.173, 3.844, 19.879], [8.497, 3.806, 23.643], [4.687, 3.816, 22.119], [8.502, 7.31, 23.65], [7.349, 2.057, 23.219], [5.914, 9.513, 15.954], [7.597, 2.673, 18.587], [9.119, 0.358, 15.766], [2.101, 2.064, 23.221], [3.095, 0.231, 17.54], [0.805, 3.814, 23.595], [8.824, 9.057, 21.832], [0.743, 9.22, 19.405], [4.942, 7.334, 20.043], [9.941, 7.309, 22.124], [9.937, 3.809, 22.12], [0.852, 9.052, 21.642], [7.352, 5.558, 23.222], [4.806, 0.228, 20.034], [5.962, 9.07, 19.51], [3.253, 7.316, 23.652], [0.624, 2.082, 19.486], [4.82, 9.121, 17.755], [4.462, 2.002, 18.056], [0.122, 7.268, 16.679], [6.1, 9.056, 21.638], [6.06, 7.31, 23.595], [3.806, 4.097, 18.351], [2.596, 5.823, 18.624], [6.055, 3.812, 23.593], [2.101, 5.564, 23.225], [10.072, 0.364, 20.013], [0.848, 2.058, 21.637], [0.077, 4.844, 17.679], [0.391, 5.562, 15.834], [6.099, 5.559, 21.637], [1.959, 0.585, 19.201], [0.85, 5.558, 21.639], [10.109, 3.815, 20.046], [7.166, 3.426, 15.927], [3.248, 0.315, 23.643], [8.821, 2.057, 21.829], [4.046, 3.743, 16.353], [0.81, 7.309, 23.6], [0.806, 0.314, 23.594], [2.424, 5.771, 15.632], [6.323, 5.868, 19.48], [2.189, 8.904, 17.988], [9.938, 0.308, 22.12], [4.257, 0.411, 15.81], [6.637, 8.203, 14.327], [7.589, 4.796, 14.228], [6.457, 0.521, 14.666], [1.704, 1.011, 16.332], [3.468, 7.258, 17.22], [9.677, 9.189, 18.182], [5.519, 2.125, 16.014], [8.261, 9.978, 13.566], [4.384, 8.08, 15.287], [9.981, 1.38, 13.363], [9.932, 1.998, 17.727], [4.757, 2.785, 14.139], [7.566, 8.746, 16.844], [5.359, 5.775, 14.268], [0.052, 1.635, 15.39], [8.466, 3.489, 12.82], [3.655, 4.464, 14.496], [7.338, 0.104, 19.53], [8.538, 0.368, 17.843], [4.63, 0.69, 13.19], [8.0, 5.444, 18.342]]}, "structure_after_r2SCAN": {"cell_angstrom": [10.5, 10.5, 29.0], "elements": "Si O O Si O O Si O O O O O O O O O O O Si Si O Si O O O O Si Si O O Si O O Si Si O Si O Si Si O O O O Si Si O O O O O O O Si Si O O O Si Si Si O O Si O O O Si O O O Si O Hf Hf O Hf O O O Hf O O Hf O O O O O O Hf Hf Hf O O O O Hf O Hf Hf O O Hf Hf O O Hf O Hf Hf O Hf O Hf O Hf O O O O O Hf O O Hf O O O Hf O O O O O O O O O O O Hf O Hf O O Y O O Y O Zr Y O O O O O O Zr O Zr O Zr Y O", "tags": "1101100101110010011011110110010001000101000001111001001000110110100010101112221221122122211212112222111212211222211211112211221211212112212211121111111111111111111111", "positions_angstrom": [[6.572, 0.48, 11.106], [3.567, 6.68, 9.923], [6.627, 9.704, 5.492], [1.579, 4.828, 12.169], [8.314, 6.312, 12.027], [6.718, 4.893, 7.686], [4.509, 2.993, 8.399], [5.875, 2.993, 9.275], [7.6, 8.615, 7.783], [1.764, 3.868, 13.459], [5.704, 5.737, 11.277], [8.064, 1.016, 11.581], [5.556, 5.339, 5.348], [1.045, 4.351, 6.009], [3.676, 9.97, 10.014], [8.348, 3.036, 8.349], [1.243, 9.675, 5.623], [7.738, 4.888, 10.03], [9.837, 7.064, 11.944], [0.204, 8.68, 6.399], [4.474, 7.631, 12.44], [9.166, 2.15, 12.036], [2.639, 0.074, 12.363], [10.318, 7.301, 10.378], [4.457, 6.346, 7.468], [10.004, 2.441, 10.669], [4.221, 6.425, 11.383], [7.862, 9.688, 6.568], [9.864, 2.401, 6.312], [0.422, 5.94, 12.585], [4.021, 10.445, 8.508], [7.293, 3.114, 5.9], [2.915, 6.08, 5.375], [0.92, 2.78, 9.968], [3.371, 5.82, 8.531], [4.822, 3.277, 6.819], [7.117, 3.914, 8.929], [6.641, 10.275, 9.634], [1.555, 5.878, 6.265], [7.211, 6.179, 10.814], [3.652, 4.265, 8.948], [3.831, 10.454, 5.388], [1.917, 5.953, 7.846], [3.85, 1.557, 8.598], [6.113, 4.17, 6.347], [2.323, 0.054, 10.816], [7.087, 7.584, 10.056], [9.676, 8.36, 12.825], [5.4, 1.506, 11.345], [1.891, 1.73, 6.241], [5.171, 9.845, 7.527], [1.902, 1.551, 10.292], [8.015, 0.734, 7.057], [0.844, 2.901, 6.745], [5.235, 7.354, 13.883], [9.223, 9.119, 5.89], [2.683, 10.059, 7.673], [0.941, 3.118, 8.359], [-0.01, 8.773, 9.613], [7.554, 8.97, 9.351], [2.395, 0.167, 6.186], [3.144, 5.449, 12.185], [6.39, 9.78, 12.167], [8.362, 2.306, 6.878], [1.11, 9.559, 10.418], [4.749, 7.971, 5.469], [0.517, 7.113, 6.007], [4.431, 6.442, 5.854], [9.024, 9.418, 9.85], [0.293, 8.938, 8.006], [1.372, 4.169, 10.73], [5.069, 9.499, 5.928], [9.976, 3.456, 15.271], [6.018, 1.617, 19.099], [8.665, 3.686, 17.046], [3.488, 8.887, 21.446], [4.605, 7.139, 21.735], [5.97, 0.136, 23.207], [2.052, 3.316, 18.922], [3.486, 5.392, 21.446], [4.603, 0.138, 21.732], [-0.053, 7.07, 19.397], [6.518, 0.619, 17.019], [7.269, 8.881, 22.835], [3.488, 1.89, 21.444], [8.673, 5.734, 15.544], [8.738, 5.385, 21.446], [6.014, 1.882, 21.248], [8.413, 0.132, 23.257], [7.402, 7.422, 19.037], [8.795, 7.188, 17.288], [2.02, 8.886, 22.839], [0.823, 5.203, 19.123], [3.164, 3.64, 23.258], [5.078, 5.555, 17.575], [5.124, 3.699, 19.54], [8.413, 3.63, 23.256], [4.603, 3.641, 21.732], [8.418, 7.134, 23.263], [7.265, 1.881, 22.833], [5.9, 9.422, 15.75], [7.602, 2.529, 18.325], [9.094, 0.213, 15.538], [2.017, 1.888, 22.834], [3.138, 0.092, 17.345], [0.721, 3.638, 23.208], [8.74, 8.881, 21.446], [0.718, 9.065, 19.057], [4.889, 7.175, 19.654], [9.857, 7.133, 21.738], [9.853, 3.633, 21.733], [0.768, 8.877, 21.255], [7.268, 5.382, 22.835], [4.748, 0.046, 19.639], [5.983, 8.886, 19.15], [3.169, 7.14, 23.265], [0.607, 1.923, 19.124], [4.765, 8.996, 17.468], [4.421, 1.888, 17.761], [0.107, 7.146, 16.33], [6.016, 8.88, 21.251], [5.976, 7.134, 23.209], [3.758, 3.975, 18.048], [2.574, 5.69, 18.358], [5.971, 3.636, 23.207], [2.017, 5.389, 22.838], [9.987, 0.221, 19.607], [0.764, 1.882, 21.25], [0.041, 4.756, 17.331], [0.356, 5.456, 15.459], [6.016, 5.384, 21.25], [1.93, 0.401, 18.969], [0.766, 5.382, 21.253], [10.046, 3.637, 19.658], [7.13, 3.327, 15.693], [3.164, 0.14, 23.257], [8.737, 1.881, 21.443], [3.988, 3.604, 16.083], [0.726, 7.133, 23.214], [0.722, 0.138, 23.208], [2.412, 5.674, 15.393], [6.285, 5.694, 19.136], [2.167, 8.763, 17.691], [9.854, 0.132, 21.733], [4.233, 0.309, 15.566], [6.644, 8.106, 14.167], [7.517, 4.722, 14.022], [6.45, 0.457, 14.497], [1.711, 0.925, 16.181], [3.43, 7.125, 16.951], [9.691, 9.043, 17.818], [5.496, 2.029, 15.772], [8.267, 9.934, 13.425], [4.355, 8.023, 15.07], [9.958, 1.293, 13.199], [9.914, 1.865, 17.39], [4.735, 2.695, 13.903], [7.488, 8.645, 16.74], [5.324, 5.707, 14.076], [0.055, 1.512, 15.224], [8.456, 3.442, 12.639], [3.637, 4.367, 14.272], [7.317, -0.057, 19.282], [8.531, 0.214, 17.617], [4.579, 0.562, 13.068], [7.986, 5.299, 18.044]]}, "run_times": ["melt and quench of 2 cells with the learned potential PET-MAD, 64 runs (166 atoms): 2,063 to 6,118 s each on 4 vCPUs (AMD EPYC, Intel Xeon).", "r²SCAN relaxation, 128 runs (166 atoms): 125 to 1,102 s each on 16 vCPUs (AMD EPYC, Intel Xeon).", "HSE06 single point, 4 runs (166 atoms): 423 to 1,475 s each on 16 vCPUs (AMD EPYC, Intel Xeon)."]}